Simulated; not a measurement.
{"formula": "HfZrIr2As2", "space_group": "Pm", "property": "spin–orbit splittings at the band edges", "method": {"name": "r²SCAN with spin–orbit coupling", "program": "dft", "known_error": "In our tests on 11 semiconductors with no atom heavier than tellurium, r²SCAN's split-off energies were typically 5% under the measured ones (in Carrier and Wei, arXiv:cond-mat/0403409), while its gaps are usually too narrow, and its spin splittings have had only one test against measurement (Sakano et al., arXiv:1205.3005)."}, "notes": ["The bands, and so the gap, were made self-consistent with spin–orbit coupling, with no atom moved.", "Coordinates of k are in the reciprocal axes of the conventional cell.", "The remaining notes are on the crystal's structure and ground state.", "The ground state's band edges weren't searched for again with spin–orbit coupling, so its gap with that may be too wide. The ground state's two gaps alone don't show whether spin–orbit coupling has inverted the bands.", "With spin–orbit coupling a gap in r²SCAN is usually too narrow, unless the bands are inverted, so it needn't be nearer the real one than the gap without."], "caution": "Some of these results are doubtful; see the notes after them.", "structure": {"cell": {"a": 8.641, "b": 4.32, "c": 12.962, "beta": 109.48}, "sites": [["Hf", "1a", 0, 0, 0], ["Hf", "1a", 0.2497, 0, 0.4994], ["Hf", "1a", 0.4996, 0, 0.0001], ["Hf", "1b", 0.3743, 0.5, 0.2494], ["Zr", "1a", 0.7493, 0, 0.4994], ["Zr", "1b", 0.125, 0.5, 0.75], ["Zr", "1b", 0.6246, 0.5, 0.75], ["Zr", "1b", 0.8746, 0.5, 0.2494], ["Ir", "1a", 0.0632, 0, 0.6242], ["Ir", "1a", 0.3121, 0, 0.1248], ["Ir", "1a", 0.5607, 0, 0.6243], ["Ir", "1a", 0.8117, 0, 0.1237], ["Ir", "1b", 0.1885, 0.5, 0.3749], ["Ir", "1b", 0.4377, 0.5, 0.876], ["Ir", "1b", 0.6854, 0.5, 0.3738], ["Ir", "1b", 0.9379, 0.5, 0.876], ["As", "1a", 0.1254, 0, 0.2496], ["As", "1a", 0.3747, 0, 0.7499], ["As", "1a", 0.6236, 0, 0.2492], ["As", "1a", 0.875, 0, 0.7503], ["As", "1b", 0.0004, 0.5, 0.4996], ["As", "1b", 0.2499, 0.5, 0.0003], ["As", "1b", 0.4987, 0.5, 0.4992], ["As", "1b", 0.7498, 0.5, 0.9998]], "relaxed_in": "r²SCAN", "starting_structure": "a calculated one from the Open Quantum Materials Database"}, "values": {"r²SCAN_gap_without_the_coupling_eV": 0.23, "r²SCAN_gap_with_the_coupling_eV": 0.07, "valence_top_at": "near k = (0.02, 0, −0.04)", "conduction_bottom_at": "Γ", "valence_spin_splitting_meV": 7, "conduction_spin_splitting_meV": 0, "conduction_spin_splitting_coefficient_α_eV_Å": 0.08}, "ground_state": {"method": "r²SCAN", "program": "dft", "energy_above_hull_meV_per_atom": 0, "magnetic_order": "none"}, "notes_on_the_results": {"notes": ["In so narrow a gap the coupling may have inverted the bands, which this calculation doesn't check.", "r²SCAN's gap with the coupling, 0.07 eV, is well under HSE06's with spin–orbit coupling, 0.43, which can make the spin splittings many times too large.", "Without the coupling, the valence edge at Γ has three levels within 4.3 meV. With it, the second pair of levels there lies 1.6 meV lower than the first, and the third 532 meV lower. The closest fit to one threefold level has a split-off energy of 531 meV. That doesn't count as a value, since the coupling may have carried them past the other edge.", "Without the coupling, the conduction edge isn't a threefold level that lies clear of the other bands, so it gets no split-off energy.", "Spins at the valence edge: the band's two branches lie 7.0 meV apart. The edge lies 0.022 Å⁻¹ from Γ, where time reversal makes them meet, and 1.2 meV higher than the band there. At Γ the level is fourfold, or nearly, so no one linear coefficient describes it. In the directions that were tried, a step of 0.004 Å⁻¹ parts the two levels nearest the gap as an α of up to 0.18 eV Å would, which doesn't count.", "Spins at the conduction edge: the band's two branches lie within 1 meV of each other. Near Γ they part by 2αk, with a linear coefficient α of 0.08 eV Å along [0 1 0], 0.06 along [1 0 −1], and next to nothing at right angles to both. The spins circle round the point at right angles to k, in Rashba's pattern. Their component along any one axis makes up at most 63% of their squared length, with each direction of k weighted by its splitting squared. Rashba's pattern makes up 97% of the spins' squared length, with the same weights.", "The remaining notes are on the crystal's structure and ground state.", "In r²SCAN, a gap as narrow as this crystal's is often half the real one, or less."]}, "run_times": {"this_property": ["r²SCAN+SOC single point with band energies (24 atoms, 48 k-points, with a search for the band edges over many further k-points): 5.1 min on 16 vCPUs (AMD EPYC)."]}}